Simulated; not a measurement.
{"material": "amorphous Hf₀.₈Dy₀.₂O₁.₉ on 4H-SiC", "family": "amorphous insulators on GaN and silicon carbide", "design": {"channel": "4H-SiC", "host": "Hf", "guest": "Dy", "share": 0.2, "nitrogen": 0}, "what": "one cell of amorphous Hf₀.₈Dy₀.₂O₁.₉", "formula": "Dy6Hf24O57", "method": "Quenched from the melt with the learned potential PET-MAD, which also gave the vibrations, and relaxed with its cell in r²SCAN (our DFT code). The gap with vibrations is from one snapshot, so its difference from the gap at rest is noisy. A gap is at Γ. It passes over one filled level for every 20 anions, and up to as many empty ones that are spread over fewer than ten atoms. The optical permittivity is from r²SCAN in VASP.", "check_against_measurements": {"summary": "Barriers for holes were compared with 18 photoemission values from three groups, mostly of simple oxides on GaN. A change of insulator within one group's values was 0.63 eV off, against 1.03 eV for predicting no change, but among the metal oxides alone it was hardly better than predicting no change. Barriers for electrons failed the same check (1.6 eV off, no better than no change), and oxynitrides, the interface's own dipole and the other properties are unchecked.", "properties": {"barrier for holes": {"bar": "missed, with an error in a change of 0.63 eV, where 0.5 was allowed and predicting no change gives 1.03", "least_change_taken_as_resolved": "0.65 eV"}}, "failed": {"barrier for electrons": "an error in a change of 1.63 eV, against a bar of 0.50 and 1.60 for predicting no change"}}, "known_limit": "Against 12 measured cases on GaN and SiC, ten of this method's conduction edges were within about 0.8 eV, as often high as low. MgO's was about 3 eV too low, and that of an oxide of Al and Ti 1.5 eV too high. So a change in the barrier for electrons between insulators was no better than predicting none. Where our DFT code holds a lanthanide's 4f shell in the core, it uses pslibrary's PAW files with an added f projector. That projector was set by agreement with VASP, so a repeat in VASP isn't wholly independent.", "caveats": ["The learned potential treated Dy as Y. DFT has Dy with its 4f shell in the core, so the edges leave out any 4f levels.", "By our own rule, a cell is partly crystallised if its cations' strongest Bragg peak is over half a perfect crystal's. Glassy ones have 0.15 to 0.4 of it, and some lie between.", "The hybrid's gaps of these glasses can miss those of real films by about 2 eV either way. Silica's is 9.9 eV against a measured 8.9 (Afanas'ev and Stesmans, 2000), and MgO's barriers on GaN are 2.3 eV for holes and 0.1 for electrons, against a measured 1.2 and 2.8 (Supardan and colleagues, 2019)."], "quench_ps": 14.1, "partly_crystallised": true, "density_g_cm3": 8.802, "optical_permittivity_zz": 3.957, "gap_ev": {"r2scan": 4.612, "hse06": 5.65, "dielectric_dependent_pbe0": 6.426, "dielectric_dependent_pbe0_with_vibrations": 6.25}, "cations": {"Dy": {"anions_around": 6.667, "median_bond_angstrom": 2.295}, "Hf": {"anions_around": 6.25, "median_bond_angstrom": 2.092}}, "largest_force_left_ev_angstrom": 0.018, "structure_from_learned_potential": {"lattice_angstrom": [[10.528, 0.0, 0.0], [0.0, 10.528, 0.0], [0.0, 0.0, 10.528]], "sites_fractional": [["Hf", 0.4247, 0.6056, 0.7302], ["O", 0.4847, 0.405, 0.6825], ["Hf", 0.8665, 0.6937, 0.0018], ["Hf", 0.5743, 0.8441, 0.965], ["O", 0.7249, 0.3317, 0.076], ["Dy", 0.0963, 0.1975, 0.8115], ["Hf", 0.6463, 0.2954, 0.6708], ["O", 0.9374, 0.6387, 0.829], ["O", 0.026, 0.2374, 0.6175], ["Dy", 0.4067, 0.0136, 0.6756], ["Hf", 0.0957, 0.5515, 0.7632], ["O", 0.4215, 0.9864, 0.8915], ["Hf", 0.8752, 0.375, 0.967], ["O", 0.2346, 0.489, 0.3888], ["O", 0.7776, 0.1878, 0.5533], ["O", 0.2489, 0.2226, 0.9524], ["O", 0.2613, 0.4994, 0.6892], ["O", 0.9495, 0.528, 0.0891], ["O", 0.5909, 0.8759, 0.3738], ["Hf", 0.4218, 0.9116, 0.276], ["O", 0.3023, 0.24, 0.3817], ["Dy", 0.5905, 0.5104, 0.0697], ["O", 0.5604, 0.9438, 0.1274], ["O", 0.4619, 0.2174, 0.0564], ["O", 0.9766, 0.2187, 0.3827], ["Hf", 0.7777, 0.8904, 0.7456], ["Hf", 0.9623, 0.0016, 0.0405], ["O", 0.5847, 0.1402, 0.3081], ["O", 0.0884, 0.7268, 0.6302], ["O", 0.0776, 0.7466, 0.3907], ["O", 0.3222, 0.7645, 0.3393], ["Hf", 0.7775, 0.5642, 0.7377], ["O", 0.6268, 0.9174, 0.6187], ["O", 0.9549, 0.4892, 0.3847], ["Hf", 0.9052, 0.3532, 0.5173], ["Hf", 0.2915, 0.0472, 0.0199], ["O", 0.2091, 0.9474, 0.6653], ["Hf", 0.3078, 0.6922, 0.0239], ["O", 0.7983, 0.3637, 0.7836], ["O", 0.363, 0.7417, 0.6148], ["O", 0.7151, 0.7468, 0.851], ["O", 0.3068, 0.2127, 0.7157], ["O", 0.331, 0.0755, 0.2147], ["O", 0.4615, 0.6636, 0.1393], ["O", 0.1349, 0.9984, 0.9063], ["Hf", 0.2234, 0.8304, 0.4979], ["Dy", 0.3203, 0.3483, 0.5569], ["O", 0.5187, 0.6042, 0.4259], ["Hf", 0.9477, 0.6615, 0.4835], ["O", 0.9241, 0.8698, 0.8938], ["O", 0.9463, 0.9701, 0.6799], ["O", 0.055, 0.3987, 0.8648], ["O", 0.8097, 0.0413, 0.1383], ["O", 0.5802, 0.2277, 0.839], ["O", 0.1793, 0.7002, 0.8726], ["O", 0.2239, 0.5837, 0.1517], ["Hf", 0.4063, 0.2997, 0.8712], ["O", 0.1091, 0.0562, 0.1418], ["O", 0.3061, 0.8621, 0.096], ["Dy", 0.6599, 0.1395, 0.0293], ["O", 0.7839, 0.7023, 0.3844], ["O", 0.6821, 0.9829, 0.8837], ["O", 0.7502, 0.5313, 0.9339], ["Hf", 0.6342, 0.7278, 0.5022], ["O", 0.4765, 0.4238, 0.233], ["O", 0.4252, 0.4832, 0.924], ["O", 0.1146, 0.0071, 0.4272], ["O", 0.3748, 0.9667, 0.46], ["Hf", 0.0882, 0.855, 0.778], ["Hf", 0.0842, 0.4892, 0.2376], ["O", 0.6955, 0.7265, 0.0878], ["O", 0.9626, 0.5099, 0.6253], ["Hf", 0.4413, 0.2396, 0.2469], ["Hf", 0.9602, 0.0702, 0.513], ["Hf", 0.6443, 0.0544, 0.4676], ["O", 0.8187, 0.9802, 0.4236], ["Dy", 0.7636, 0.8649, 0.2411], ["O", 0.602, 0.6271, 0.6725], ["O", 0.7366, 0.44, 0.5672], ["O", 0.9243, 0.1794, 0.9474], ["O", 0.447, 0.7247, 0.8836], ["Hf", 0.144, 0.1583, 0.2968], ["O", 0.9374, 0.8201, 0.1281], ["O", 0.8134, 0.7305, 0.6199], ["O", 0.5305, 0.1662, 0.5778], ["Hf", 0.3779, 0.5808, 0.3044], ["O", 0.1213, 0.3187, 0.194]]}, "structure_after_r2scan": {"lattice_angstrom": [[10.484, 0.2, -0.144], [0.2, 10.54, 0.125], [-0.144, 0.125, 10.543]], "sites_fractional": [["Hf", 0.4203, 0.6056, 0.7305], ["O", 0.4875, 0.4121, 0.6858], ["Hf", 0.8609, 0.6907, 0.0076], ["Hf", 0.5732, 0.8469, 0.9631], ["O", 0.7438, 0.3176, 0.0842], ["Dy", 0.0955, 0.1992, 0.8109], ["Hf", 0.6479, 0.2978, 0.6718], ["O", 0.9304, 0.6148, 0.8438], ["O", 0.0164, 0.2347, 0.618], ["Dy", 0.4034, 0.0273, 0.6707], ["Hf", 0.0943, 0.5472, 0.7667], ["O", 0.4232, 0.9916, 0.8856], ["Hf", 0.8799, 0.3747, 0.972], ["O", 0.2433, 0.4896, 0.3903], ["O", 0.7725, 0.1913, 0.5507], ["O", 0.2627, 0.212, 0.952], ["O", 0.2595, 0.4869, 0.6945], ["O", 0.948, 0.5256, 0.0964], ["O", 0.5938, 0.8828, 0.3746], ["Hf", 0.4263, 0.9186, 0.2739], ["O", 0.2927, 0.2318, 0.3811], ["Dy", 0.5824, 0.4672, 0.0753], ["O", 0.5624, 0.9541, 0.1245], ["O", 0.4803, 0.2732, 0.0605], ["O", 0.9738, 0.223, 0.3794], ["Hf", 0.7794, 0.8896, 0.7485], ["Hf", 0.9618, 0.9948, 0.0348], ["O", 0.575, 0.1375, 0.3041], ["O", 0.0763, 0.7223, 0.6382], ["O", 0.0798, 0.7436, 0.3952], ["O", 0.324, 0.7728, 0.3296], ["Hf", 0.7694, 0.5641, 0.7466], ["O", 0.6231, 0.927, 0.6197], ["O", 0.9618, 0.4933, 0.3867], ["Hf", 0.9018, 0.3585, 0.514], ["Hf", 0.2849, 0.0293, 0.0122], ["O", 0.2124, 0.9456, 0.6607], ["Hf", 0.3205, 0.6741, 0.0175], ["O", 0.7921, 0.3643, 0.7922], ["O", 0.347, 0.7294, 0.6055], ["O", 0.7147, 0.7469, 0.8517], ["O", 0.3037, 0.216, 0.7115], ["O", 0.3326, 0.0806, 0.1981], ["O", 0.4705, 0.6357, 0.1386], ["O", 0.1311, 0.9961, 0.9011], ["Hf", 0.2253, 0.8347, 0.4877], ["Dy", 0.3306, 0.3496, 0.5491], ["O", 0.523, 0.6173, 0.428], ["Hf", 0.9505, 0.6618, 0.4887], ["O", 0.9309, 0.8569, 0.8894], ["O", 0.9437, 0.9693, 0.677], ["O", 0.0614, 0.3922, 0.8715], ["O", 0.816, 0.0435, 0.1362], ["O", 0.574, 0.2275, 0.8377], ["O", 0.1823, 0.6938, 0.8695], ["O", 0.2249, 0.5864, 0.1527], ["Hf", 0.4004, 0.3074, 0.8654], ["O", 0.1081, 0.046, 0.14], ["O", 0.3302, 0.8496, 0.0854], ["Dy", 0.6566, 0.1387, 0.031], ["O", 0.7868, 0.709, 0.389], ["O", 0.6876, 0.9831, 0.8864], ["O", 0.7355, 0.5273, 0.9448], ["Hf", 0.6376, 0.7343, 0.5045], ["O", 0.4853, 0.4172, 0.2699], ["O", 0.4076, 0.4925, 0.9227], ["O", 0.1097, 0.007, 0.4239], ["O", 0.3735, 0.9693, 0.4554], ["Hf", 0.0935, 0.8541, 0.7715], ["Hf", 0.0895, 0.4918, 0.2403], ["O", 0.6961, 0.743, 0.0899], ["O", 0.9626, 0.5047, 0.6275], ["Hf", 0.43, 0.244, 0.2465], ["Hf", 0.9575, 0.0739, 0.5111], ["Hf", 0.6426, 0.0615, 0.4688], ["O", 0.8166, 0.987, 0.4218], ["Dy", 0.7648, 0.8717, 0.24], ["O", 0.5956, 0.6353, 0.6744], ["O", 0.7333, 0.4428, 0.571], ["O", 0.9301, 0.1772, 0.9434], ["O", 0.4502, 0.728, 0.8774], ["Hf", 0.1378, 0.1562, 0.2912], ["O", 0.9377, 0.8163, 0.1278], ["O", 0.8113, 0.7288, 0.6267], ["O", 0.5225, 0.1826, 0.5694], ["Hf", 0.3839, 0.5848, 0.3069], ["O", 0.1238, 0.3212, 0.1905]]}, "run_times": ["r²SCAN and HSE06 on the channel's crystal in our DFT code (8 atoms): 8 s on 16 vCPUs (Intel Xeon).", "melt, quench and vibrations of the glass with PET-MAD, 6 runs (87 atoms): 1,244 to 1,996 s each on 4 vCPUs (AMD EPYC).", "r²SCAN relaxation of the glass in our DFT code, 6 runs (87 atoms): 182 to 443 s each on 16 vCPUs (Intel Xeon).", "levels of the glass in our DFT code, once with HSE06 and twice with dielectric-dependent PBE0, 6 runs (87 atoms): 542 to 656 s each on 16 vCPUs (Intel Xeon).", "melt and quench of the insulator on the channel with PET-MAD, 10 runs (267 atoms): 1,197 to 1,462 s each on 16 vCPUs (AMD EPYC).", "r²SCAN relaxation of the stack in our DFT code, 10 runs (363 atoms): 322 to 644 s each on 16 vCPUs (Intel Xeon)."]}